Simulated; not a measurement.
{"formula": "PbSe", "space_group": "Fm-3m", "property": "Bader charges", "method": {"name": "r²SCAN+rVV10, with Bader's analysis of the density", "program": "our DFT code", "known_error": "In our tests on over 100 crystals, our DFT code's and VASP's mean charges of an element differed by 0.01 e in the median, and by about 0.3 e at most, in perchlorates, where our DFT code's match a calculation with all the electrons."}, "notes": ["A Bader charge is not an oxidation state: in a salt it's usually smaller, and in an alloy it also counts how the atoms share the space.", "Our own script averages the atoms' charges, and gives any maximum of the density on a bond between two like atoms of a non-metal or metalloid to those atoms.", "The values leave out spin–orbit coupling.", "The remaining notes are on the crystal's structure and ground state.", "Without spin–orbit coupling, the gap in r²SCAN+rVV10 of a compound of Pb, Bi or Po can be far wider than the real one, as it is in PbTe and Bi₂Te₃.", "With spin–orbit coupling a gap in r²SCAN+rVV10 is usually too narrow, so it needn't be nearer the real one than the gap without."], "caution": "The crystal's structure or ground state is in some doubt; see the notes after the results.", "structure": {"cell": {"a": 6.14}, "sites": [["Pb", "4a", 0, 0, 0], ["Se", "4b", 0.5, 0.5, 0.5]], "relaxed_in": "r²SCAN+rVV10", "starting_structure": "a calculated one from the Open Quantum Materials Database"}, "values": {"mean_charges_e": {"Pb": 0.95, "Se": -0.95}, "mean_basin_volumes_Å3": {"Pb": 25.7, "Se": 32.2}}, "ground_state": {"method": "r²SCAN+rVV10", "program": "our DFT code", "energy_above_hull_meV_per_atom": 0, "magnetic_order": "none"}, "notes_on_the_results": {"notes": ["The remaining notes are on the crystal's structure and ground state.", "The crystal's relaxation moved far from the starting structure.", "The crystal's relaxation began in space group I4/mmm with 6 atoms in the primitive cell, and ended within 0.03 Å of the higher symmetry of space group Fm-3m.", "An estimate puts this formula's other structure higher. It rests on a stored DFT result in our DFT code's r²SCAN+rVV10."]}, "run_times": {"this_property": ["Our DFT code, r²SCAN+rVV10 single point with Bader charges (2 atoms, 9×9×9 k-mesh): 4 s on 4 vCPUs (AMD EPYC)."]}}